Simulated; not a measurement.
{"formula": "Nd3Si2O8Cl", "space_group": "Pnma", "property": "lattice thermal conductivity", "of": {"temperature_K": 300}, "method": {"name": "the phonons' Boltzmann equation with three-phonon, four-phonon and isotope scattering, and wave-like tunnelling between branches, on forces from r²SCAN", "program": "Our DFT code, phono3py 4.13 and FourPhonon 1.3, with our own scripts for the force constants", "known_error": "In our test of r²SCAN near 300 K on 44 crystals that are bonded in three dimensions, it lay typically 13% above single crystals' measured values and 50% above polycrystals', and one in ten was off by a factor of 2."}, "notes": ["The conductivity is a mean over directions, for the perfect lattice as it is at 0 K, whether or not that survives to this temperature.", "The force constants were fitted to the forces in 36 randomly displaced supercells, with Born charges found by perturbation theory in our DFT code with r²SCAN.", "The strongest bonds set the cubic forces' share, which says little of a loosely held atom.", "The carriers' medians are weighted by the heat that each mode carries, and that of the free path needn't be the product of the other two. These medians follow whichever modes still carry the heat, so more scattering can raise them.", "Branches are counted from the lowest at each wavevector.", "The phonons' mesh has 75 wavevectors, and a listed mode's share of the heat is that of all its equivalent wavevectors together. The modes nearest Γ also stand for the longer waves that the mesh misses, so their shares, and those of the lowest frequencies, depend on the mesh.", "Tunnelling between branches is in the conductivity, and is left out of the shares of the heat and of the medians.", "The 4f levels of Nd, which scatter phonons and hold heat in a real crystal, are left out.", "An element's sites are numbered in the order in which the structure lists them.", "Wavevectors q are in the reciprocal axes of the conventional cell.", "Our tests of these vibrations against measurement had no crystal with a partly filled 4f shell in the core.", "The remaining notes are on the crystal's structure and ground state.", "Nd is calculated as trivalent, with its 4f electrons held in the core, so their moment and levels are left out. Its PAW file is pslibrary's, regenerated with an added f projector that was set by agreement with VASP.", "The gap in r²SCAN is usually too narrow, but the 4f levels that are left out, above all Pr's and Tb's, can really lie inside a wide gap, and make the real one narrower still."], "caution": "Some of these results are doubtful; see the notes after them.", "values": {"conductivity_W_per_m_K": 4.1, "conductivity_by_axis_W_per_m_K": null, "isotopically_pure_conductivity_W_per_m_K": 4.2, "conductivity_in_100_nm_grains_W_per_m_K": 2.8, "frequency_below_which_heat_is_carried_in_100_nm_grains_cm-1": {"50%": 68, "90%": 189}, "percent_of_heat_by_the_lowest_three_branches_in_100_nm_grains": 40, "lattice_thermal_diffusivity_mm2_per_s": 2.0, "isochoric_heat_capacity_MJ_per_m3_K": 2.07, "heat_carriers": {"median_free_path_nm": 38, "median_speed_km_per_s": 2.9, "median_lifetime_ps": 11, "percent_of_heat_capacity_that_carries_half_the_heat": 0.75}, "frequency_below_which_heat_is_carried_cm-1": {"50%": 59, "90%": 147}, "percent_of_heat_by_frequency_cm-1": {"0 to 50": 44, "50 to 100": 40, "100 to 150": 6, "150 to 200": 3, "200 to 250": 1, "250 to 300": 1, "over 300": 5}, "percent_of_heat_by_branch": {"1": 25, "2": 19, "3": 8, "4": 5, "5": 9, "6": 2, "7 to 168": 32}, "modes_that_carry_the_most_heat": [{"branch": 2, "at": "q = (0, 1/3, 0)", "equivalent_wavevectors": 2, "frequency_cm-1": 18, "speed_km_per_s": 3.0, "lifetime_ps": 140, "percent_of_heat": 5.1}, {"branch": 1, "at": "q = (1/5, 1/3, 1/5)", "equivalent_wavevectors": 8, "frequency_cm-1": 49, "speed_km_per_s": 3.5, "lifetime_ps": 14, "percent_of_heat": 3.6}, {"branch": 1, "at": "q = (1/5, 1/3, 0)", "equivalent_wavevectors": 4, "frequency_cm-1": 37, "speed_km_per_s": 3.2, "lifetime_ps": 28, "percent_of_heat": 3.3}, {"branch": 1, "at": "q = (1/5, 0, 0)", "equivalent_wavevectors": 2, "frequency_cm-1": 23, "speed_km_per_s": 2.7, "lifetime_ps": 58, "percent_of_heat": 3.1}, {"branch": 1, "at": "q = (0, 0, 1/5)", "equivalent_wavevectors": 2, "frequency_cm-1": 31, "speed_km_per_s": 2.9, "lifetime_ps": 43, "percent_of_heat": 3.0}, {"branch": 2, "at": "q = (1/5, 1/3, 0)", "equivalent_wavevectors": 4, "frequency_cm-1": 39, "speed_km_per_s": 3.9, "lifetime_ps": 17, "percent_of_heat": 3.0}, {"branch": 5, "at": "q = (0, 1/3, 0)", "equivalent_wavevectors": 2, "frequency_cm-1": 39, "speed_km_per_s": 5.8, "lifetime_ps": 20, "percent_of_heat": 2.9}, {"branch": 1, "at": "q = (0, 1/3, 1/5)", "equivalent_wavevectors": 4, "frequency_cm-1": 37, "speed_km_per_s": 3.0, "lifetime_ps": 23, "percent_of_heat": 2.8}], "heat_capacity_weighted_anharmonic_linewidth_percent_of_frequency": 1.5, "cubic_forces_at_classical_thermal_displacements_percent_of_harmonic": 14, "four_phonon_percent_of_heat_carrying_phonons_scattering": 4, "tunnelling_percent_of_conductivity": 8}, "structure": {"cell": {"a": 7.132, "b": 18.228, "c": 6.329}, "sites": [["Nd", "4c", 0.1939, 0.25, 0.1182], ["Nd", "8d", 0.0232, 0.5912, 0.3739], ["Si", "8d", 0.0321, 0.6, 0.8785], ["O", "8d", 0.0172, 0.5313, 0.7178], ["O", "8d", 0.0448, 0.6736, 0.724], ["O", "8d", 0.152, 0.1185, 0.9726], ["O", "8d", 0.2022, 0.5954, 0.0465], ["Cl", "4c", 0.4425, 0.25, 0.7583]], "relaxed_in": "r²SCAN", "starting_structure": "a measured one from the Crystallography Open Database"}, "ground_state": {"method": "r²SCAN", "program": "our DFT code", "energy_above_hull_meV_per_atom": 0, "magnetic_order_without_4f_moments": "none"}, "notes_on_the_results": {"notes": ["The values by direction aren't settled, since the mesh of phonons is too coarse for them.", "The conductivity would be 4% higher without four-phonon scattering, and unchanged in the relaxation-time approximation.", "Our own correction for the longest sound waves, which phono3py's mesh samples poorly, gives 16% of the conductivity.", "The grains' walls are taken to scatter every phonon. The conductivity in grains includes 0.35 W/(m K) of tunnelling, which was calculated again with the walls' scattering added to the modes' widths.", "Tunnelling isn't calculated again for the mean values without four-phonon scattering and with one isotope of each element, but is held at 0.34 W/(m K).", "By the fitted force constants, the lowest optical mode at Γ is 27 cm⁻¹, moving the atoms mostly along a, with 71% of its kinetic energy on Nd (47% on Nd2 and 24% on Nd1) and 17% on O; and the lowest mode of the waves that double the cell, at q = (0, 1/2, 0), is 17 cm⁻¹, moving the atoms mostly along a, with 68% of its kinetic energy on Nd (45% on Nd2 and 23% on Nd1) and 19% on O. Under 40 cm⁻¹ the fit can be off by tens of cm⁻¹, and can hide a weak instability. A mode can be low because its atoms are heavy, so these shares needn't show which atom is held most loosely.", "A separate calculation of its harmonic spectrum, by frozen waves, found no imaginary mode at its own wavevectors."]}, "run_times": {"this_property": ["Drawing of randomly displaced supercells: 6 s on 4 vCPUs (Intel Xeon).", "Our DFT code, r²SCAN single point, 40 runs: from 16 s (168 atoms, 2 k-points) to 2.4 min (280 atoms, 2 k-points) on 16 vCPUs, summing to 35 min.", "Our DFT code, r²SCAN DFPT permittivity and Born charges with their ground state (56 atoms, 12 k-points): 4.2 min on 16 vCPUs (AMD EPYC).", "phono3py and FourPhonon, phonon Boltzmann transport with three-phonon scattering and randomly sampled four-phonon processes, after a fit of force constants to given forces (56 atoms, 75 three-phonon q-points): 12 min on 16 vCPUs (Intel Xeon).", "Together these used 14 vCPU-hours."]}}